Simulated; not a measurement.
{"formula": "BaY2O4", "space_group": "Pnma", "property": "point defect", "of": {"defect": "Mg on Y's site", "site": ["Y", "4c", 0.0735, 0.25, 0.3889]}, "method": {"name": "r²SCAN supercell at one k-point, searched from several starting structures in PBEsol, relaxed in VASP, given its energies by single points in our DFT code, corrected for its size, and set against HSE06's band edges, with VASP's changes of energy in a larger supercell of 168 atoms", "program": "VASP 6.6.1 for the supercells' structures, with our DFT code for their energies, our DFT code for the band edges and the permittivity, and pydefect 0.10.1 for the correction", "known_error": "Twenty-four acceptors' levels were 0.26 eV from measured ones on average, and mostly too deep; formation energies were 0.5 eV off for Schottky and Frenkel pairs, nearly all in halides, and a like calculation of neutral oxygen vacancies was 0.8 eV off; those tests had no larger supercell, with which 21 acceptors' error fell from 0.22 to 0.16 eV. All those tests but the oxygen vacancies' had VASP's energies for the supercells, and not our DFT code's. The cells weren't relaxed again in our DFT code, which would usually change the energies only slightly."}, "notes": ["The remaining notes are on the crystal's structure and ground state.", "The gap in r²SCAN is typically 20 to 30% too narrow, by our tests."], "caution": "Some of these results are doubtful; see the notes after them.", "values": {"host_band_gap_eV": 4.84, "stable_charges": [1, -1], "further_charges_may_be_stable": true, "transition_levels": [{"charges": "+1/-1", "above_valence_band_eV": 0.99, "below_conduction_band_eV": 3.85}], "formation_energy_with_fermi_level_at_valence_band_top_eV": {"+1": 1.11, "0": 2.17, "-1": 3.1}, "formation_energy_with_fermi_level_in_mid_gap_eV": 0.68, "growth_for_these_energies": {"favours_the_defect": "most", "chemical_potentials_from_elements_at_0_K_eV": {"Mg": -4.85, "Y": -8.14}, "in_equilibrium_with": ["O₂ gas at 1000 K and 1 bar", "solid BaO from the Materials Project", "solid MgO from the Materials Project"]}}, "structure": {"cell": {"a": 10.412, "b": 3.455, "c": 12.127}, "sites": [["Ba", "4c", 0.2468, 0.25, 0.1491], ["Y", "4c", 0.0735, 0.25, 0.3889], ["Y", "4c", 0.078, 0.25, 0.8911], ["O", "4c", 0.0709, 0.25, 0.5742], ["O", "4c", 0.2906, 0.25, 0.8405], ["O", "4c", 0.384, 0.25, 0.5183], ["O", "4c", 0.4813, 0.25, 0.283]], "relaxed_in": "r²SCAN", "starting_structure": "a calculated one from the Materials Project"}, "ground_state": {"method": "r²SCAN", "program": "our DFT code", "energy_above_hull_meV_per_atom": 0, "magnetic_order": "none"}, "notes_on_the_results": {"notes": ["Charges from +1 to −1 were calculated, in a supercell of 84 atoms whose images lie 10.4 Å apart. There, at one mean-value k-point, away from Γ, VASP relaxed 40 defect structures with PBEsol, and then, with r²SCAN, the best at each charge that the defect held. A relaxation stops, often at its first step in the second functional, once it is predicted to gain under 4 meV more in the first or 8 meV in the second, and that gain is counted. One that runs out of steps may have up to 50 meV left. The size correction (after Kumagai and Oba) uses a static permittivity of 17.5 to 18.7 by axis. Each of two sites of Y had its own search through the charges. The numbers here are for the site Y1, on which the defect costs least in r²SCAN, to within 0.05 eV, at a charge of +1.", "Aligned by the mean electrostatic potential, HSE06's valence-band top lies 0.76 eV below r²SCAN's, and its conduction-band bottom 0.27 eV above r²SCAN's, whose gap is 3.81 eV with the supercell's settings. Unless it is said below, a deep level stays put while those edges move, so its depth changes by that edge's shift.", "The formation energies and levels are from single points in our DFT code with r²SCAN, at the same k-point, on the structures that VASP relaxed: the perfect cell's and the defect's at charges of +1, 0 and −1. The elements' energies are our DFT code's too, as the chemical potentials are. The structures, the spins, the orbitals that decide which states count, the changes in the larger supercell and the relaxation that follows a capture are VASP's. So are r²SCAN's own gap and band edges above. Any other structure's energy is VASP's, plus the two codes' difference at the nearest of those charges.", "With r²SCAN, VASP also relaxed the states that are stable or nearly so in a larger supercell, of 168 atoms whose images lie 14.7 Å apart, and corrected them likewise. That changed their energies by 0.00 eV at +1, −0.06 eV at 0 and −0.04 eV at −1. The results include those changes, while the structures, the relaxation that follows a capture and any other state's energy are the first cell's. Counting from the valence-band top, the first cell alone gave (+1/−1) at 1.01 eV.", "The level (+1/−1) takes more than one electron at once, but there the charge 0 lies 0.07 eV higher, so near that a negative U isn't shown.", "At a charge of −1, it has 6 O at 2.13 to 2.36 Å, where Y had 6 O at 2.25 to 2.33 Å. At a charge of +1, it has 6 O at 2.03 to 2.49 Å, where Y had 6 O at 2.25 to 2.33 Å, and lies 0.4 Å off the site, and 2 O atoms have moved 0.6 to 0.8 Å towards the defect's site, and two O have formed a bond of 1.54 Å.", "The following capture's numbers are only for information, and aren't settled, since its level may in truth be shallow. At a charge of 0 the defect can capture an electron from the conduction-band bottom, which frees 3.91 eV. The atoms then move, by 2.3 amu^½ Å in mass-weighted distance, and give 1.04 eV to phonons, so the emission peaks at 2.88 eV. Of that relaxation, 0.33 eV is the correction for the cell's size, mostly for the ions' polarisation beyond it. The motion and its forces are only those within the cell. By the forces that set off that motion, the phonons' mean energy is 50 meV, and so the Huang–Rhys factor is 21. That makes the band 0.54 eV wide at half its height in the cold, and 0.62 eV at 300 K. The two states' parabolas cross 2.0 eV up, which is the classical barrier to capture without light. Any error in HSE06's gap passes into these energies. This capture is at the level (0/−1), 0.92 eV above the valence-band top and 3.91 eV below the conduction-band bottom. That isn't among the levels above, since the state at a charge of 0 misses being stable by 0.07 eV where it comes nearest. In that state, with one unpaired electron and 73% of the atoms' spin on two O, it has 6 O at 2.12 to 2.28 Å, where Y had 6 O at 2.25 to 2.33 Å.", "The levels on the other site are only for information, and are from r²SCAN's energies in the first supercell, counted from HSE06's valence-band top. On Y2 it costs 0.12 eV more in mid-gap, and has (+1/0) unsettled at 0.79 eV; (0/−1) at 1.06 eV.", "O₂ is taken as no richer than at 1000 K and 1 bar, and all else is at 0 K. With the Fermi level less than 1.74 eV below the conduction-band bottom its energy is below zero, so it would form until it had pushed the Fermi level back.", "This Mg has no valence electron left to give once the defect's charge is −1, so at +1 the further holes are on the host's atoms. Only the nearest neighbours are listed, so longer bonds may be left out. An element's sites are numbered in the order in which the structure lists them. HSE06 often makes so wide a gap too narrow, by a few tenths of an eV or, in the widest, by over 2 eV, so levels may lie further from one edge or both than is given, and one just inside the true gap may be missed. The edges' error also passes into the formation energies of charged states, and of those with a shallow or localised carrier.", "The remaining notes are on the crystal's structure and ground state.", "Learned potentials relaxed some other structures of this formula and put them higher, and DFT didn't calculate them, so one may still be lower."]}, "run_times": {"this_property": ["Our DFT code, r²SCAN single point (28 atoms, 24 k-points): 22 s on 4 vCPUs (Intel Xeon 6975P-C).", "Our DFT code, HSE06 single point with band energies (28 atoms, 12 k-points, bands at 4 k-points): 2.0 min on 16 vCPUs (AMD EPYC).", "Our DFT code, r²SCAN single point with band energies (28 atoms, 48 k-points, bands at 4 k-points): 22 s on 4 vCPUs (Intel Xeon 6975P-C).", "Our DFT code, r²SCAN DFPT Γ-point phonons, permittivity and Born charges with their ground state (28 atoms, 24 k-points, further k-points of its own for the field's response): 56 s on 16 vCPUs (AMD EPYC).", "pydefect, finite-size charge corrections, 49 runs: 2 to 5 s each on 4 vCPUs, summing to 2.1 min.", "Our DFT code, r²SCAN single point, 4 runs (84 atoms, 1 k-point): from 32 s to 4.8 min (spin-polarised) on 4 vCPUs (Intel Xeon), summing to 12 min.", "Its runs, timed or not, include those on the perfect crystal, and any on an element, but not those behind its hull of competing phases."]}}